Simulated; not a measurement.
{"formula": "Sc5P4Se", "space_group": "I4/m", "property": "Bader charges", "method": {"name": "r²SCAN, with Bader's analysis of the density", "program": "our DFT code", "known_error": "In our tests on over 100 crystals, our DFT code's and VASP's mean charges of an element differed by 0.01 e in the median, and by about 0.3 e at most, in perchlorates, where our DFT code's match a calculation with all the electrons."}, "notes": ["A Bader charge is not an oxidation state: in a salt it's usually smaller, and in an alloy it also counts how the atoms share the space.", "Our own script averages the atoms' charges, and gives any maximum of the density on a bond between two like atoms of a non-metal or metalloid to those atoms.", "Electrons between the atoms, as in an electride, count as an atom's unless the density has a maximum there."], "values": {"mean_charges_e": {"Sc": 1.7, "P": -1.78, "Se": -1.38}, "mean_basin_volumes_Å3": {"Sc": 10.6, "P": 27.5, "Se": 27.6}}, "structure": {"cell": {"a": 8.452, "c": 5.339}, "sites": [["Sc", "2a", 0, 0, 0], ["Sc", "8h", 0.1899, 0.3963, 0], ["P", "8h", 0.1025, 0.7016, 0], ["Se", "2b", 0, 0, 0.5]], "relaxed_in": "r²SCAN", "starting_structure": "a calculated one from the Alexandria database"}, "ground_state": {"method": "r²SCAN", "program": "our DFT code", "energy_above_hull_meV_per_atom": 4, "magnetic_order": "none"}, "run_times": {"this_property": ["Our DFT code, r²SCAN single point with Bader charges (10 atoms, 500 k-points): 22 s on 4 vCPUs (AMD EPYC)."]}}